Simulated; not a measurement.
{"formula": "BaMnPdAs2", "space_group": "I-4m2", "property": "band gap", "method": {"name": "HSE06, without phonons or spin–orbit coupling", "program": "dft", "known_error": "In our tests HSE06 closed several narrow gaps, of up to 0.3 eV, and an optical one of 0.75 eV. A zero can also be false where the real crystal has a lower symmetry."}, "notes": ["The run keeps the crystal's symmetry, so it could miss a gap that needs orbitals or charges to order.", "The remaining notes are on the crystal's structure and ground state.", "r²SCAN can give a metal moments that are too large, or that the real one lacks, and can choose the wrong order."], "caution": "The crystal's structure or ground state is in some doubt; see the notes after the results.", "structure": {"cell": {"a": 4.244, "c": 12.549}, "sites": [["Ba", "2a", 0, 0, 0], ["Mn", "2c", 0, 0.5, 0.25], ["Pd", "2d", 0, 0.5, 0.75], ["As", "4e", 0, 0, 0.3596]], "relaxed_in": "r²SCAN", "starting_structure": "a calculated one from the Alexandria database"}, "values": {"band_gap_eV": 0.0}, "ground_state": {"method": "r²SCAN", "program": "dft", "energy_above_hull_meV_per_atom": 48, "band_gap_eV": 0.0, "magnetic_order": "antiferromagnetic"}, "notes_on_the_results": {"notes": ["The remaining notes are on the crystal's structure and ground state.", "In its magnetic order, a distortion shifts atoms by up to 0.03 Å, which is averaged out in the structure that is given."]}, "run_times": {"this_property": ["HSE06 single point with band energies (20 atoms, 50 k-points, bands at 8 k-points, spin-polarised): 2.5 min on 32 vCPUs (AMD EPYC).", "HSE06 single point (20 atoms, 50 k-points, spin-polarised): 1.7 min on 16 vCPUs (AMD EPYC).", "Together these used 1.8 vCPU-hours."]}}